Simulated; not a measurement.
{"title": "Selective deposition: Ru(tmm)(CO)₃ [tricarbonyl(trimethylenemethane)ruthenium] on a layer of the inhibitor SiMe₃(NMe₂) [(dimethylamino)trimethylsilane] on methylated amorphous SiO₂ (a model of SiOCH), with 2.8 Si–CH₃ and 1.4 OH per nm²", "layer": {"each_molecule_binds_by": "SiMe₃(NMe₂) + H* → SiC₃H₉* + C₂H₇N", "molecules_in_the_full_cell": 1, "molecules_per_nm2": 0.7, "note": "The layer is taken as given here, whether or not it would form and last at a process's temperature."}, "notation": "A star marks what is bound to the surface, and an inhibitor's group is written as its formula in square brackets.", "series": [{"series": "Selective deposition: Ru(tmm)(CO)₃ [tricarbonyl(trimethylenemethane)ruthenium] on a layer of SiMe₃(NMe₂) [(dimethylamino)trimethylsilane] on each surface", "what_changes": "the surface"}, {"series": "Selective deposition: each precursor on a layer of SiMe₃(NMe₂) [(dimethylamino)trimethylsilane] on methylated amorphous SiO₂ (a model of SiOCH), with 2.8 Si–CH₃ and 1.4 OH per nm²", "what_changes": "the precursor"}, {"series": "Selective deposition: Ru(tmm)(CO)₃ [tricarbonyl(trimethylenemethane)ruthenium] on a layer of each inhibitor on methylated amorphous SiO₂ (a model of SiOCH), with 2.8 Si–CH₃ and 1.4 OH per nm²", "what_changes": "the inhibitor"}], "method": {"slab": "The slab was cut from a glass that the learned potential PET-MAD-S 1.6 quenched from the melt, and that r²SCAN+rVV10 relaxed to zero stress. Its lower part is held, and the cut bonds there are capped with H or OH. That potential chose which silanols to condense, and CH₃ then took the place of four of the six OH that were left. One OH lies in the open, and the other is sheltered, on a Si that also bears a CH₃. r²SCAN+rVV10 relaxed that, and found none of a learned potential's annealed forms lower. Learned potentials proposed the layer's packing. For this record DFT relaxed all but the 34 held atoms of the slab's 121 (Si₃₀C₇H₂₈O₅₆), in a periodic cell of 12.05 by 12.04 Å at 91° (1.45 nm²) that is 30 Å high.", "dft": "Plane-wave PAW DFT, with a cutoff of 540 eV (around which the plane waves fade out), the Γ point alone, Gaussian smearing of 0.01 eV and a dipole correction. Each gas is one molecule in a box, at the same cutoff. Structures were converged on r²SCAN+rVV10's own forces, to 0.05 eV/Å, or at worst 0.1, unless a doubt says otherwise, by our optimiser, in which a learned potential only chooses the next point. Each energy is then a single point with a search for lower electronic states, magnetic ones included. The values in HSE06-D3(BJ), optB88-vdW, rev-vdW-DF2 and ωB97M-V are such single points on r²SCAN+rVV10's structures, and not those methods' own minima or saddles.", "search": "The structures were proposed by the potential PET-MAD (PET-MAD-S 1.6, learned from r²SCAN without spin), with D3(BJ) added. For binding, the whole precursor was dropped on the layer from up to 32 starts, and the lowest were briefly annealed with the layer. A reaction's own start counts as bound too, unless the potential's way in to it has a hump that would hinder it. A lower start behind such a hump is noted, or listed as a reaction if it binds by over 1.8 eV. Each search's energies count from the lowest, in DFT, of a few forms of the layer alone, among them any lower one that it had itself made. These reactions were searched, unless a note says otherwise: the sort that is fastest on the clean face and up to two others, at the roomiest places that the layer leaves, and the likeliest of a few sorts of attack on the inhibitor. For each, the precursor was lowered into the layer from up to 32 starts, held with its bonds half made, and annealed. The lowest structures were climbed to saddles, or scanned along those bonds. Where the top was low, the precursor was also drawn back out by stages, to look for a higher point on its way in. DFT then converged the best path's top and its products, but didn't follow the path between them. A saddle has a negative curvature in DFT along the reacting bonds, and may have soft unstable motions besides. Where none was reached, the top is a structure that springs held, without the springs' energy, which can lie above or below the true saddle. Where the way in has a top too, the values are for the one whose free energy at 500 K is estimated to be higher, and each rate takes whichever is higher by its own method and temperature. A second learned potential also annealed some of the best structures, and its structure is used where DFT found that clearly lower. A lower pose or path, or another reaction altogether, may exist.", "states": "All of these are r²SCAN+rVV10's, unless a key names another method. An atom's number is its place in the cell, and a bonded neighbour is any atom within about 1.3 times the sum of the covalent radii, which at a saddle can be a mere contact. Energies count from the surface before the step, with any arriving gas far away. A slab's gap and edges are those of the whole thin slab at its k-points, surface states and underside included, so they aren't the material's own. The dipole is the whole cell's, and is positive where its positive end is on top. The room above a site is the mean distance to the inhibitors' nearest heavy atom from points 1.5, 3 and 4.5 Å above it, each counted up to 6 Å. Positions are those of the precursor and the atoms that hold it, with the vacuum along +z.", "rates": "Rates are by transition-state theory, from each named method's energies on r²SCAN+rVV10's structures, with a value for each temperature. The spread is the range of the methods' logarithms. rev-vdW-DF2 and optB88-vdW are close kin, so their agreement shows little. Gases are ideal, with their translation, rigid rotation, symmetry number and spin. Estimated vibrations come from a rule of ours, which turns a gas's rigid motions into soft vibrations and is fitted to calculated ones, so their prefactors are only typical ones. On 919 calculated states, most of them outside that fit, it misses the free energy's thermal part by 12% on average (about 13-fold in a rate at 280 °C), and by far more with bulky ligands, so it's shifted to match a like calculated state where there is one. For a bulky precursor that is bonded or reacting on an insulator's layer, that shift instead comes from fits of ours to how tightly its structure is held, made on about 4,000 calculated states. With each face left out in turn, they miss those states' thermal part by 5% on average (about threefold in a rate at 250 °C). They're less sure in the most crowded states, and at a top that is no saddle. Every site is taken to cover 0.2 nm², to match the calculated one, to ignore its neighbours and to trap each molecule that strikes it while it's empty. Desorption follows from that by detailed balance. “At once” marks a constant over kT/h, about 10¹³ s⁻¹, where this theory fails and no spread is given. A reaction's rate is how fast an unreacted site is converted for good, if that were its only reaction. A product can fall back until its by-product leaves, or until a further step uses it up, which is assumed to take a second. Only the time that a site spends unreacted is counted, so a rate can exceed that step's. The rate includes the wait for a molecule, so it can't exceed the collisions, and methods that all reach that limit may still differ on the barrier. Tunnelling, other conformers and a weakly bound molecule's free gliding are left out, so the spread isn't the whole error. These are single steps on an ideal face, and not rates of growth."}, "known_errors": ["This method's transition states missed our check against measurements: r²SCAN+rVV10 put 18 of 19, mostly of small molecules on silicon and metals, lower against the gas than experiments do, and was off by 0.38 eV on average (76% of their mean size, or 3.7 decades in a rate at 250 °C), and rev-vdW-DF2 by 0.30 eV (59%). A second check judged r²SCAN+rVV10's mean errors by pass marks that we fixed beforehand. Its measurements are mostly of small molecules, and its desorptions mostly of weakly bound ones, near 200 K. The 55 free-energy barriers to desorption from metals were 22% off, mostly too high, which passes, but is no better than guessing one value for all (rev-vdW-DF2 was 30% off, mostly too low, and misses). Without Au and Ag r²SCAN+rVV10's error is 32%, which would miss. The 31 on bare oxides and graphite were 18% off, which passes (rev-vdW-DF2 was 29% off, and misses). The 20 prefactors of desorption were 1.5 decades off, mostly too high, which only just passes, but is no better than guessing one value for all. The 16 free-energy barriers to a first reaction on metals were 26% off, mostly too low, which misses (rev-vdW-DF2 was 26% off, mostly too low, and misses). The 14 free-energy barriers to a layer's decomposition on metals were 51% off, mostly too high, which misses, and is no better than guessing one value for all (rev-vdW-DF2 was 50% off, and misses). The worst was four times too high, in a perfect layer that left its fragments no free site, and 3 more layers gave no value. The 10 chances that a precursor reacts at a collision were 4.2 decades off, too high in 8, which misses, and is no better than guessing one value for all (rev-vdW-DF2 was 4.0 decades off, too high in 8, and misses). About half of those references are our estimates from the dose that saturates a face, whereas the calculation is for its best site. The 12 chances that H₂ or CH₄ reacts at a collision with a metal were 1.6 decades off, too high in 12, which passes (rev-vdW-DF2 was 1.0 decades off, too high in 10, and passes). The 43 full layers' densities were 27% off, which misses. On metals the outcome was right for 42 of 43 molecules that react on heating, and 18 of 27 that leave whole, which misses. Another 5 of its slowest cases hadn't ended. No rate was checked for a precursor of Mo, Ru or Hf, on a native oxide, or for any precursor on a layer.", "The layer is one packing in a small periodic cell, on an ideal slab, and a missing molecule repeats in every cell. A real layer has a range of gaps, and boundaries and dirt, and can spread aside to make room. A co-reactant can also change it, as by hydrolysing a silane's remaining ligands. So these numbers don't say whether a real film grows. No barrier in a layer has been checked against a measurement.", "Forty cases on layers were searched again, from another seed and with twice the effort. In r²SCAN+rVV10, 76 bound states moved by 0.06 eV on average (5% of the binding), and three were lower by 0.2 to 0.9 eV. 126 reactions' tops moved by 0.15 eV (13% of their mean distance from the gas's level): 12 were lower by 0.2 to 1.3 eV, and 14 higher by 0.2 to 1.0. So the fastest rate at 250 °C moved over a hundredfold on 17 of 75 faces. Both searches share their potentials and their rules for sites, and can miss the same path.", "Outside the rates, energies are electronic ones, extrapolated to no smearing, with no zero-point, thermal or entropy terms and no spin–orbit coupling. They hold for this slab and coverage, and the slab's size wasn't varied for this case.", "These are calculated steps on ideal slabs, and no forecast of whether or where a film grows, even where the methods agree. A rule that we built on such steps called 22 of 50 published cases of selective deposition rightly (44%), where always saying “no selectivity” gets 25.", "The SiOCH slab may not be in its lowest form. "], "doubts": ["This is one patch of 1.5 nm² of one glass, whose sites differ from each other and from other patches'. It has strained small rings, and hollows about 5 Å deep. Its methyls are all on top, where a real low-k film also has them inside, and often pores."], "on_the_full_layer": {"the_layer_alone": {"room_above_the_roomiest_site_Å": 6.0, "gap_eV": {"r²SCAN+rVV10": 5.81, "HSE06-D3(BJ)": 6.68}, "band_edges_from_the_vacuum_eV": {"r²SCAN+rVV10": {"highest_filled": -7.05, "lowest_empty": -1.24}, "HSE06-D3(BJ)": {"highest_filled": -7.72, "lowest_empty": -1.04}}, "dipole_e_Å": 0.0}, "binding": {"value": {"quantity": "adsorption energy of the whole precursor, which is negative where it binds", "eV": {"r²SCAN+rVV10": -0.55, "HSE06-D3(BJ)": -0.62, "optB88-vdW": -0.74, "rev-vdW-DF2": -0.48, "ωB97M-V": -0.58}, "agreement": "The slab's 5 methods with dispersion agree on the sign, and span 0.26 eV, or 47% of r²SCAN+rVV10's value."}, "held_by": "no bond or hydrogen bond, going by distances", "shortest_distances_Å": {"its H to the face's Si": 2.92}, "height_of_its_Ru_above_the_undisturbed_layer's_highest_heavy_atom_Å": -0.1, "bader_charge_of_the_bound_molecule_e": -0.01}, "reactions": [{"sort": "addition of the face's O–H to its tmm ligand and its Ru", "equation": "O–H* + Ru(tmm)(CO)₃ → O–Ru(CO)₃(tmm·H)*"}, {"sort": "loss of its CO to the gas", "equation": "Ru(tmm)(CO)₃ → Ru(tmm)(CO)₂* + CO", "outcome": "DFT converged a saddle, which in the learned potential leads from the whole precursor to the products. On the way in between the inhibitors, the potential found no hump that lay above both its own top of the reaction and a level 1.1 eV under the gas.", "values": [{"quantity": "energy of the saddle, from the layer and the gas apart", "eV": {"r²SCAN+rVV10": 1.34, "HSE06-D3(BJ)": 1.3, "optB88-vdW": 1.09, "rev-vdW-DF2": 1.43, "ωB97M-V": 1.06}, "agreement": "The slab's 5 methods with dispersion agree on the sign, and span 0.37 eV, or 28% of r²SCAN+rVV10's value."}, {"quantity": "barrier, from the bound precursor to the saddle", "eV": {"r²SCAN+rVV10": 1.89, "HSE06-D3(BJ)": 1.93, "optB88-vdW": 1.82, "rev-vdW-DF2": 1.91, "ωB97M-V": 1.63}, "agreement": "The slab's 5 methods with dispersion span 0.30 eV, or 16% of r²SCAN+rVV10's value."}, {"quantity": "that top less the same reaction's on the clean face, each from its own reactants apart, in its own cell and at its own best site, which needn't be the same one", "eV": {"r²SCAN+rVV10": 0.14, "HSE06-D3(BJ)": 0.15, "optB88-vdW": 0.14, "rev-vdW-DF2": 0.22, "ωB97M-V": -0.06}, "agreement": "The slab's 5 methods with dispersion disagree on the sign, and span 0.28 eV, or 200% of r²SCAN+rVV10's value."}, {"quantity": "reaction energy with all the products on the surface, from the layer and the gas apart", "eV": {"r²SCAN+rVV10": 1.15, "HSE06-D3(BJ)": 1.05, "optB88-vdW": 0.87, "rev-vdW-DF2": 1.25, "ωB97M-V": 0.74}, "agreement": "The slab's 5 methods with dispersion agree on the sign, and span 0.51 eV, or 44% of r²SCAN+rVV10's value."}, {"quantity": "reaction energy with its last product in the gas, from the layer and the gas apart", "eV": {"r²SCAN+rVV10": 1.37, "HSE06-D3(BJ)": 1.31, "optB88-vdW": 1.18, "rev-vdW-DF2": 1.45, "ωB97M-V": 0.98}, "agreement": "The slab's 5 methods with dispersion agree on the sign, and span 0.47 eV, or 34% of r²SCAN+rVV10's value."}], "states": [{"state": "the reaction's top", "energy_eV": 1.34, "lengths_Å": {"Ru122–O76": 2.83, "Ru122–C133": 2.91}, "height_of_its_Ru_above_the_undisturbed_layer's_highest_heavy_atom_Å": -0.6, "bonded_neighbours_Å": {"O76": "Si67 1.61, Si69 1.63", "Ru122": "C135 1.89, C137 1.89, C124 2.07, C126 2.12, C125 2.26, C123 2.29", "C133": "O134 1.13"}, "bader_charges_e": {"O76": -1.67, "Ru122": 0.86, "C133": 1.16}, "gap_eV": {"r²SCAN+rVV10": 3.06, "HSE06-D3(BJ)": 3.98}, "dipole_e_Å": -0.03}, {"state": "the products on the surface", "energy_eV": 1.15, "lengths_Å": {"Ru122–O76": 2.44, "Ru122–C133": 6.1}, "height_of_its_Ru_above_the_undisturbed_layer's_highest_heavy_atom_Å": -1.0, "bonded_neighbours_Å": {"O76": "Si67 1.63, Si69 1.65", "Ru122": "C135 1.88, C137 1.89, C124 2.06, C126 2.13, C123 2.25, C125 2.27", "C133": "O134 1.13"}, "bader_charges_e": {"O76": -1.66, "Ru122": 0.87, "C133": 1.22}, "gap_eV": {"r²SCAN+rVV10": 3.65, "HSE06-D3(BJ)": 4.61}, "dipole_e_Å": -0.18}, {"state": "the surface without what leaves", "energy_eV": 1.37, "lengths_Å": {"Ru122–O76": 2.44}, "height_of_its_Ru_above_the_undisturbed_layer's_highest_heavy_atom_Å": -1.0, "bonded_neighbours_Å": {"O76": "Si67 1.63, Si69 1.65", "Ru122": "C135 1.88, C137 1.89, C124 2.06, C126 2.13, C123 2.25, C125 2.27"}, "bader_charges_e": {"O76": -1.66, "Ru122": 0.87}, "gap_eV": {"r²SCAN+rVV10": 3.65, "HSE06-D3(BJ)": 4.61}, "dipole_e_Å": -0.19}], "positions_Å": {"the reaction's top": "Si67 3.36 10.28 13.95; Si69 5.98 11.24 14.39; O76 4.54 10.71 14.96; Ru122 4.42 10.66 17.79; C123 5.62 9.08 18.94; C124 5.78 10.44 19.33; C125 6.49 11.30 18.44; C126 4.59 11.04 19.87; H127 5.01 8.42 19.55; H128 6.39 8.60 18.35; H129 6.56 12.35 18.70; H130 7.32 10.90 17.86; H131 4.61 12.09 20.13; H132 3.93 10.43 20.48; C133 4.44 8.08 16.42; O134 3.88 7.15 16.73; C135 2.70 9.90 17.90; O136 1.66 9.45 18.12; C137 3.93 12.40 17.26; O138 3.70 13.51 17.05"}}], "not_searched": ["No attack on the inhibitor was searched, since none of the usual sorts suits it and this precursor."], "rates": {"celsius": [150, 250, 350], "gas_pressure_Pa": 10, "log10_collisions_with_a_site_per_second": [4.2, 4.2, 4.1], "the_whole_molecule": {"vibrations": "estimated", "entropy_of_adsorption_J_per_mol_K_at_250_C_and_1_bar": -184, "desorption": {"log10_rate_constant_per_second": {"r²SCAN+rVV10": [12.4, "at once", "at once"], "rev-vdW-DF2": ["at once", "at once", "at once"], "optB88-vdW": [10.1, 11.5, 12.5], "HSE06-D3(BJ)": [11.5, 12.6, "at once"], "ωB97M-V": [12.0, "at once", "at once"]}}, "log10_share_of_sites_taken_if_it_did_not_react": {"r²SCAN+rVV10": [-8.1, -9.2, -9.9], "rev-vdW-DF2": [-8.9, -9.8, -10.4], "optB88-vdW": [-5.9, -7.4, -8.3], "HSE06-D3(BJ)": [-7.2, -8.5, -9.3], "ωB97M-V": [-7.8, -8.9, -9.6], "spread": [3.0, 2.4, 2.1]}}, "reactions": [{"equation": "O–H* + Ru(tmm)(CO)₃ → O–Ru(CO)₃(tmm·H)*"}, {"equation": "Ru(tmm)(CO)₃ → Ru(tmm)(CO)₂* + CO", "vibrations": "estimated", "over_its_transition_state_from_the_bound_molecule": {"log10_prefactor_per_second_at_250_C": 13.3, "arrhenius_activation_energy_eV_at_250_C": {"r²SCAN+rVV10": 1.86, "rev-vdW-DF2": 1.88, "optB88-vdW": 1.8, "HSE06-D3(BJ)": 1.9, "ωB97M-V": 1.6}, "log10_rate_constant_per_second": {"r²SCAN+rVV10": [-8.8, -4.6, -1.7], "rev-vdW-DF2": [-9.1, -4.8, -1.9], "optB88-vdW": [-8.1, -4.0, -1.2], "HSE06-D3(BJ)": [-9.3, -5.0, -2.1], "ωB97M-V": [-5.8, -2.2, 0.3], "spread": [3.5, 2.8, 2.4]}}, "log10_reverse_rate_constant_per_second": {"r²SCAN+rVV10": [8.6, 9.1, 9.5], "rev-vdW-DF2": [8.7, 9.2, 9.6], "optB88-vdW": [8.3, 8.9, 9.3], "HSE06-D3(BJ)": [7.8, 8.4, 8.9], "ωB97M-V": [7.1, 7.9, 8.4], "spread": [1.6, 1.3, 1.2]}, "desorption_of_its_by_product": {"log10_prefactor_per_second_at_250_C": 13.8, "arrhenius_activation_energy_eV_at_250_C": {"r²SCAN+rVV10": 0.18, "rev-vdW-DF2": 0.16, "optB88-vdW": 0.27, "HSE06-D3(BJ)": 0.23, "ωB97M-V": 0.21}, "log10_rate_constant_per_second": {"r²SCAN+rVV10": [11.6, 12.0, 12.3], "rev-vdW-DF2": [11.9, 12.3, 12.5], "optB88-vdW": [10.5, 11.1, 11.6], "HSE06-D3(BJ)": [11.1, 11.6, 11.9], "ωB97M-V": [11.3, 11.8, 12.1], "spread": [1.4, 1.2, 0.9]}}, "log10_chance_that_a_colliding_molecule_reacts_before_it_leaves": {"r²SCAN+rVV10": [-21.2, -18.0, -15.8], "rev-vdW-DF2": [-22.3, -18.9, -16.5], "optB88-vdW": [-18.2, -15.5, -13.7], "HSE06-D3(BJ)": [-20.8, -17.6, -15.5], "ωB97M-V": [-17.8, -15.3, -13.5], "spread": [4.5, 3.6, 3.0]}, "log10_rate_per_site_per_second_if_it_were_the_only_reaction": {"r²SCAN+rVV10": [-17.0, -13.8, -11.6], "rev-vdW-DF2": [-18.0, -14.7, -12.4], "optB88-vdW": [-14.0, -11.4, -9.6], "HSE06-D3(BJ)": [-16.6, -13.5, -11.3], "ωB97M-V": [-13.6, -11.1, -9.3], "spread": [4.4, 3.6, 3.1]}}]}}, "run_times": ["annealing of the layer with the learned potential PET-MAD and D3(BJ) (121 atoms): 353 s on 16 vCPUs (AMD EPYC).", "search for the precursor's poses on the layer with the learned potential PET-MAD and D3(BJ) (138 atoms): 669 s on 16 vCPUs (Intel Xeon).", "search for the precursor's reaction in the layer with the learned potential PET-MAD and D3(BJ), 2 runs (138 atoms): 3,329 to 3,657 s each on 16 vCPUs (AMD EPYC).", "r²SCAN+rVV10 relaxation of a molecule in the DFT code, with the learned potential PET-MAD choosing the steps, 2 runs (2 to 17 atoms): 14 to 42 s each on 8 vCPUs (AMD EPYC).", "r²SCAN+rVV10 single point of a molecule in the DFT code, with a search for lower electronic states, 2 runs (2 to 17 atoms): 18 to 45 s each on 8 vCPUs (AMD EPYC).", "r²SCAN+rVV10 relaxation, with the learned potential PET-MAD choosing the steps, 9 runs (121 to 138 atoms): 27 to 151 s each on 16 vCPUs (AMD EPYC, Intel Xeon).", "anneals by molecular dynamics, and relaxations with a learned potential, and not DFT, 4 runs (138 atoms): 128 to 198 s each on one shared H100.", "r²SCAN+rVV10 single point, with a search for lower electronic states, 7 runs (121 to 138 atoms): 78 to 197 s each on 16 vCPUs (AMD EPYC, Intel Xeon).", "r²SCAN+rVV10 search for a saddle in the DFT code, with the learned potential PET-MAD choosing the steps, 3 runs (138 atoms): 132 to 282 s each on 16 vCPUs (AMD EPYC).", "rev-vdW-DF2 single point, with a search for lower electronic states (121 atoms): 50 s on 16 vCPUs (AMD EPYC).", "optB88-vdW single point, with a search for lower electronic states (121 atoms): 70 s on 16 vCPUs (AMD EPYC).", "HSE06-D3(BJ) single point, with a search for lower electronic states (121 atoms): 13 s on one H200.", "ωB97M-V single point, with a search for lower electronic states (121 atoms): 31 s on one H200.", "rev-vdW-DF2 single point of a molecule in the DFT code, with a search for lower electronic states, 2 runs (2 to 17 atoms): 12 to 36 s each on 8 vCPUs (AMD EPYC).", "optB88-vdW single point of a molecule in the DFT code, with a search for lower electronic states, 2 runs (2 to 17 atoms): 10 to 38 s each on 8 vCPUs (AMD EPYC).", "HSE06-D3(BJ) single point of a molecule in the DFT code, with a search for lower electronic states (17 atoms): 16 s on one H200.", "ωB97M-V single point of a molecule in the DFT code, with a search for lower electronic states (17 atoms): 24 s on one H200.", "HSE06-D3(BJ) single point of a molecule in the DFT code, with a search for lower electronic states (2 atoms): 11 s on 8 vCPUs (AMD EPYC).", "ωB97M-V single point of a molecule in the DFT code, with a search for lower electronic states (2 atoms): 28 s on 8 vCPUs (AMD EPYC).", "rev-vdW-DF2 single points on 6 structures in the DFT code, with a search for lower electronic states (138 atoms): 382 s on 16 vCPUs (AMD EPYC).", "optB88-vdW single points on 6 structures in the DFT code, with a search for lower electronic states (138 atoms): 366 s on 16 vCPUs (AMD EPYC).", "HSE06-D3(BJ) single points on 6 structures in the DFT code, with a search for lower electronic states (138 atoms): 92 s on one H200.", "ωB97M-V single points on 6 structures in the DFT code, with a search for lower electronic states (138 atoms): 188 s on one H200."]}